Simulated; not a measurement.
{"formula": "C12H6F2N2O2", "space_group": "P-1", "property": "electric field gradients and quadrupole couplings", "method": {"name": "r²SCAN+rVV10", "program": "dft", "known_error": "In our tests on 74 crystals, 83 quadrupole couplings of various elements lay typically 10% from the measured ones, and within 25% four times in five, though small ones can be far off."}, "notes": ["The gradients are for atoms at rest. Vzz is the tensor's principal value of largest size. A coupling is the size of eQVzz/h, for the isotope's tabulated quadrupole moment Q (Stone, IAEA, INDC(NDS)-0833, 2021). A site's number counts its element's sites in the structure's order.", "Our tests had no ²H, and no ¹⁴N in a molecule. Where water or a CH₃, NH₃ or NH₄ group turns, a measured coupling is an average, and can be far smaller.", "The remaining notes are on the crystal's structure and ground state.", "In a crystal of molecules, the gap in r²SCAN+rVV10 was typically 35 to 45% narrower than by G₀W₀ in our tests."], "caution": "Some of these results are doubtful; see the notes after them.", "values": {"sites": {"C1": {"Vzz_1e21_V_per_m2": 3.61, "asymmetry": 0.98}, "C2": {"Vzz_1e21_V_per_m2": 1.73, "asymmetry": 0.52}, "C3": {"Vzz_1e21_V_per_m2": -3.92, "asymmetry": 0.14}, "C4": {"Vzz_1e21_V_per_m2": 1.28, "asymmetry": 0.12}, "C5": {"Vzz_1e21_V_per_m2": 2.06, "asymmetry": 0.37}, "C6": {"Vzz_1e21_V_per_m2": 2.15, "asymmetry": 0.36}, "C7": {"Vzz_1e21_V_per_m2": 3.68, "asymmetry": 0.81}, "C8": {"Vzz_1e21_V_per_m2": -0.99, "asymmetry": 0.78}, "C9": {"Vzz_1e21_V_per_m2": 2.48, "asymmetry": 0.16}, "C10": {"Vzz_1e21_V_per_m2": -2.32, "asymmetry": 0.22}, "C11": {"Vzz_1e21_V_per_m2": -2.04, "asymmetry": 0.43}, "C12": {"Vzz_1e21_V_per_m2": 0.93, "asymmetry": 0.23}, "H1": {"Vzz_1e21_V_per_m2": 2.9, "asymmetry": 0.07, "isotope": "2H", "quadrupole_coupling_size_MHz": 0.2, "highest_NQR_line_MHz": 0.154}, "H2": {"Vzz_1e21_V_per_m2": 2.9, "asymmetry": 0.1, "isotope": "2H", "quadrupole_coupling_size_MHz": 0.201, "highest_NQR_line_MHz": 0.155}, "H3": {"Vzz_1e21_V_per_m2": 2.86, "asymmetry": 0.1, "isotope": "2H", "quadrupole_coupling_size_MHz": 0.197, "highest_NQR_line_MHz": 0.153}, "H4": {"Vzz_1e21_V_per_m2": 2.92, "asymmetry": 0.08, "isotope": "2H", "quadrupole_coupling_size_MHz": 0.202, "highest_NQR_line_MHz": 0.156}, "H5": {"Vzz_1e21_V_per_m2": 3.0, "asymmetry": 0.1, "isotope": "2H", "quadrupole_coupling_size_MHz": 0.208, "highest_NQR_line_MHz": 0.161}, "H6": {"Vzz_1e21_V_per_m2": 2.96, "asymmetry": 0.16, "isotope": "2H", "quadrupole_coupling_size_MHz": 0.204, "highest_NQR_line_MHz": 0.161}, "O1": {"Vzz_1e21_V_per_m2": 16.9, "asymmetry": 0.87, "isotope": "17O", "quadrupole_coupling_size_MHz": 10.4, "highest_NQR_line_MHz": 2.82}, "O2": {"Vzz_1e21_V_per_m2": 16.7, "asymmetry": 0.85, "isotope": "17O", "quadrupole_coupling_size_MHz": 10.3, "highest_NQR_line_MHz": 2.81}, "N1": {"Vzz_1e21_V_per_m2": -6.63, "asymmetry": 0.46, "Vzz_axis": "towards a neighbouring C", "isotope": "14N", "quadrupole_coupling_size_MHz": 3.28, "highest_NQR_line_MHz": 2.83}, "N2": {"Vzz_1e21_V_per_m2": -3.59, "asymmetry": 0.58, "Vzz_axis": "at 90° to the line to its nearest atom, an H", "isotope": "14N", "quadrupole_coupling_size_MHz": 1.77, "highest_NQR_line_MHz": 1.59}, "F1": {"Vzz_1e21_V_per_m2": 27.6, "asymmetry": 0.02}, "F2": {"Vzz_1e21_V_per_m2": 27.8, "asymmetry": 0.04}}}, "structure": {"cell": {"a": 7.443, "b": 7.358, "c": 8.911, "alpha": 94.96, "beta": 93.92, "gamma": 95.36}, "sites": [["C", "2i", 0.0609, 0.1353, 0.2703], ["C", "2i", 0.0633, 0.2467, 0.0205], ["C", "2i", 0.0933, 0.6122, 0.2901], ["C", "2i", 0.0869, 0.3702, 0.757], ["C", "2i", 0.1242, 0.8864, 0.7296], ["C", "2i", 0.1273, 0.7781, 0.981], ["C", "2i", 0.1501, 0.1976, 0.1512], ["C", "2i", 0.1608, 0.3131, 0.8973], ["C", "2i", 0.2167, 0.842, 0.8615], ["C", "2i", 0.2304, 0.4177, 0.6718], ["C", "2i", 0.3463, 0.3299, 0.888], ["C", "2i", 0.3552, 0.1363, 0.327], ["H", "2i", 0.1926, 0.9371, 0.6361], ["H", "2i", 0.2073, 0.7468, 0.0796], ["H", "2i", 0.231, 0.4693, 0.5623], ["H", "2i", 0.363, 0.86, 0.8713], ["H", "2i", 0.4532, 0.3004, 0.9669], ["H", "2i", 0.5109, 0.4095, 0.7153], ["O", "2i", 0.1884, 0.0999, 0.3821], ["O", "2i", 0.3344, 0.2021, 0.1865], ["N", "2i", 0.2419, 0.595, 0.3299], ["N", "2i", 0.384, 0.3922, 0.7525], ["F", "2i", 0.4417, 0.9831, 0.3161], ["F", "2i", 0.4622, 0.2579, 0.4221]], "relaxed_in": "r²SCAN+rVV10", "starting_structure": "a measured one from the Crystallography Open Database"}, "ground_state": {"method": "r²SCAN+rVV10", "program": "dft", "energy_above_hull_meV_per_atom": 323, "magnetic_order": "none"}, "notes_on_the_results": {"notes": ["By Löwdin's projections, N1's p orbital along the axis of Vzz holds 1.47 electrons, and the two across it 1.16 each on average; N2's p orbital along the axis of Vzz holds 1.46 electrons, and the two across it 1.25 each on average. These counts move charge from anions to cations, so they compare only between sites with like neighbours, and to about 0.03 electron. In our tests such counts followed large changes of a gradient, but not always those of about 10%.", "Where the asymmetry is near 1, Vzz's sign and axis say little.", "The remaining notes are on the crystal's structure and ground state.", "Its volume ends 8% smaller than in the measured structure from which it began. The calculation leaves out thermal and zero-point expansion."]}, "run_times": {"this_property": ["r²SCAN+rVV10 single point with electric field gradients (48 atoms, 90 k-points): 27 s on 16 vCPUs (Intel Xeon).", "r²SCAN+rVV10 single point (48 atoms, 90 k-points): 32 s on 16 vCPUs (AMD EPYC).", "Together these used 16 vCPU-minutes."]}}